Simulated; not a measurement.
{"formula": "Ca3Pd2Bi3", "space_group": "Cmcm", "property": "Bader charges", "method": {"name": "r²SCAN+rVV10, with Bader's analysis of the density", "program": "our DFT code", "known_error": "In our tests on over 100 crystals, our DFT code's and VASP's mean charges of an element differed by 0.01 e in the median, and by about 0.3 e at most, in perchlorates, where our DFT code's match a calculation with all the electrons."}, "notes": ["Sites are numbered by element in the order of the structure's list, and are given only where an element's atoms differ by 0.05 e or more.", "A Bader charge is not an oxidation state: in a salt it's usually smaller, and in an alloy it also counts how the atoms share the space.", "Our own script averages the atoms' charges, and gives any maximum of the density on a bond between two like atoms of a non-metal or metalloid to those atoms.", "Electrons between the atoms, as in an electride, count as an atom's unless the density has a maximum there.", "The values leave out spin–orbit coupling."], "values": {"mean_charges_e": {"Ca": 1.39, "Pd": -0.93, "Bi": -0.77}, "charges_of_unlike_sites_e": {"Bi1": -1.31, "Bi2": -0.5}, "mean_basin_volumes_Å3": {"Ca": 15.2, "Pd": 26.9, "Bi": 36.0}}, "structure": {"cell": {"a": 4.654, "b": 11.337, "c": 15.738}, "sites": [["Ca", "4c", 0, 0.1436, 0.25], ["Ca", "8f", 0, 0.417, 0.1105], ["Pd", "8f", 0, 0.2972, 0.6078], ["Bi", "4c", 0, 0.8502, 0.25], ["Bi", "8f", 0, 0.1284, 0.0346]], "relaxed_in": "r²SCAN+rVV10", "starting_structure": "a calculated one from the Alexandria database"}, "ground_state": {"method": "r²SCAN+rVV10", "program": "our DFT code", "energy_above_hull_meV_per_atom": 24, "magnetic_order": "none"}, "run_times": {"this_property": ["Our DFT code, r²SCAN+rVV10 single point with Bader charges (16 atoms, 288 k-points): 31 s on 16 vCPUs (AMD EPYC)."]}}